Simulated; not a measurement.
{"formula": "BaGeSiS4", "space_group": "P2_1/m", "property": "phonon spectrum", "method": {"name": "harmonic phonons by finite displacements in r²SCAN+rVV10", "program": "The DFT code for the forces and phonopy 4.13 for the interpolation, with our own scripts for the force constants and sums", "known_error": "In our tests of r²SCAN on insulators without moments, the highest optical frequency at Γ, without any longitudinal shift, was typically 1.3% from the measured one (91 crystals) and the entropy at 298 K 1.2% (62), with nine in ten within about 6 and 4%, but one soft polar mode was 30% too low."}, "notes": ["The force constants are from frozen waves at 8 distinct wavevectors, on a superlattice that is at least 13 Å across.", "The LO–TO splitting is from Born charges and ε∞ found by perturbation theory with r²SCAN.", "The optical frequencies at Γ are without the shift of the longitudinal modes.", "The sums over the modes are given whether or not the crystal survives to each temperature, and leave out anharmonicity and thermal expansion.", "An instability between the calculated wavevectors could be missed, as could a weak one to a uniform strain.", "The Debye temperature is that of a Debye spectrum with the same mean frequency, and can lie far from the usual one, which rests on the sound waves.", "The dispersion's lines are in the reciprocal axes of the conventional cell, and run from Γ up to the wave that doubles the primitive cell. A point with * is interpolated, which is least sure for the lowest branches, and can make a real mode imaginary. At ζ = 0 the longitudinal modes have their shift for that direction.", "Wavevectors q are in the reciprocal axes of the conventional cell.", "The remaining notes are on the crystal's structure and ground state.", "The gap in r²SCAN+rVV10 is typically 20 to 30% too narrow, by our tests."], "structure": {"cell": {"a": 7.403, "b": 6.544, "c": 7.725, "beta": 108.06}, "sites": [["Ba", "2e", 0.012, 0.25, 0.2469], ["Ge", "2e", 0.4877, 0.25, 0.2362], ["Si", "2e", 0.309, 0.25, 0.7721], ["S", "2e", 0.072, 0.25, 0.8646], ["S", "2e", 0.585, 0.25, 0.9694], ["S", "4f", 0.2856, 0.5049, 0.5933]], "relaxed_in": "r²SCAN+rVV10", "starting_structure": "a calculated one from the Alexandria database"}, "values": {"has_imaginary_modes": false, "highest_frequency_cm-1": 580, "optical_frequencies_at_gamma_cm-1": [59, 65, 67, 70, 75, 78, 82, 94, 113, 113, 121, 121, 125, 136, 139, 145, 154, 158, 174, 195, 203, 224, 229, 233, 234, 257, 267, 292, 295, 342, 349, 404, 411, 486, 488, 521, 524, 555, 560], "highest_longitudinal_frequency_at_gamma_cm-1": 579, "frequencies_at_zone_boundary_cm-1": {"q = (1/2, 0, 1/2)": [21, 43, 48, 55, 56, 71, 74, 82, 83, 83, 94, 106, 108, 121, 124, 131, 133, 134, 147, 156, 160, 174, 195, 203, 225, 228, 232, 235, 260, 263, 294, 303, 342, 347, 405, 411, 485, 489, 521, 529, 555, 577], "q = (0, 0, 1/2)": [33, 39, 43, 60, 62, 62, 66, 78, 84, 88, 93, 106, 114, 115, 118, 123, 130, 149, 153, 155, 155, 174, 195, 204, 226, 226, 233, 235, 257, 267, 297, 308, 345, 347, 406, 414, 485, 490, 524, 538, 554, 566], "q = (1/2, 0, 0)": [35, 44, 51, 53, 62, 70, 74, 83, 90, 90, 97, 100, 115, 115, 124, 129, 132, 133, 149, 154, 159, 175, 195, 206, 227, 230, 233, 234, 260, 264, 294, 294, 340, 354, 404, 413, 487, 487, 522, 526, 566, 572], "q = (0, 1/2, 0)": [41, 41, 56, 56, 63, 63, 83, 83, 98, 98, 106, 106, 117, 117, 134, 134, 147, 147, 156, 156, 173, 173, 186, 186, 221, 221, 246, 246, 281, 281, 313, 313, 324, 324, 400, 400, 504, 504, 524, 524, 553, 553], "q = (0, 1/2, 1/2)": [51, 51, 55, 55, 66, 66, 79, 79, 98, 98, 107, 107, 117, 117, 139, 139, 145, 145, 155, 155, 171, 171, 187, 187, 218, 218, 246, 246, 283, 283, 315, 315, 317, 317, 401, 401, 501, 501, 525, 525, 554, 554], "q = (1/2, 1/2, 1/2)": [55, 55, 61, 61, 70, 70, 80, 80, 99, 99, 107, 107, 115, 115, 132, 132, 144, 144, 155, 155, 174, 174, 185, 185, 220, 220, 245, 245, 281, 281, 313, 313, 320, 320, 400, 400, 500, 500, 520, 520, 558, 558], "q = (1/2, 1/2, 0)": [55, 55, 65, 65, 74, 74, 82, 82, 97, 97, 104, 104, 120, 120, 129, 129, 142, 142, 158, 158, 171, 171, 187, 187, 223, 223, 245, 245, 280, 280, 310, 310, 322, 322, 400, 400, 502, 502, 515, 515, 561, 561]}, "dispersion_cm-1": {"(ζ, 0, 0)": {"ζ = 0": [0, 0, 0, 59, 65, 67, 70, 75, 79, 82, 94, 113, 121, 121, 125, 134, 136, 142, 145, 156, 158, 174, 195, 209, 224, 229, 233, 234, 257, 267, 294, 295, 342, 355, 404, 412, 486, 488, 524, 527, 560, 575], "ζ = 1/4*": [20, 31, 48, 55, 61, 66, 69, 76, 80, 89, 95, 113, 116, 118, 125, 130, 133, 139, 148, 154, 159, 174, 195, 207, 226, 230, 233, 234, 258, 266, 294, 295, 341, 355, 404, 413, 486, 488, 523, 527, 562, 574], "ζ = 1/2": [35, 44, 51, 53, 62, 70, 74, 83, 90, 90, 97, 100, 115, 115, 124, 129, 132, 133, 149, 154, 159, 175, 195, 206, 227, 230, 233, 234, 260, 264, 294, 294, 340, 354, 404, 413, 487, 487, 522, 526, 566, 572]}, "(0, ζ, 0)": {"ζ = 0": [0, 0, 0, 59, 65, 70, 71, 78, 82, 83, 94, 113, 117, 121, 121, 125, 136, 139, 154, 156, 158, 174, 195, 203, 224, 229, 233, 236, 267, 287, 292, 295, 342, 349, 404, 411, 488, 521, 524, 524, 555, 560], "ζ = 1/4*": [19, 26, 54, 60, 62, 73, 79, 80, 88, 89, 98, 109, 117, 122, 125, 134, 138, 148, 153, 154, 164, 171, 191, 198, 222, 225, 240, 240, 274, 285, 296, 302, 335, 341, 402, 406, 494, 517, 522, 525, 553, 557], "ζ = 1/2": [41, 41, 56, 56, 63, 63, 83, 83, 98, 98, 106, 106, 117, 117, 134, 134, 147, 147, 156, 156, 173, 173, 186, 186, 221, 221, 246, 246, 281, 281, 313, 313, 324, 324, 400, 400, 504, 504, 524, 524, 553, 553]}, "(0, 0, ζ)": {"ζ = 0": [0, 0, 0, 59, 65, 67, 70, 75, 79, 82, 94, 113, 116, 121, 121, 125, 136, 145, 149, 156, 158, 174, 195, 207, 224, 230, 233, 234, 257, 267, 295, 310, 342, 353, 404, 414, 486, 488, 524, 539, 559, 560], "ζ = 1/4*": [21, 22, 42, 56, 60, 66, 67, 70, 81, 91, 93, 113, 113, 117, 120, 124, 132, 148, 151, 155, 157, 174, 194, 206, 225, 228, 233, 235, 257, 267, 296, 309, 342, 351, 405, 414, 485, 489, 524, 538, 555, 564], "ζ = 1/2": [33, 39, 43, 60, 62, 62, 66, 78, 84, 88, 93, 106, 114, 115, 118, 123, 130, 149, 153, 155, 155, 174, 195, 204, 226, 226, 233, 235, 257, 267, 297, 308, 345, 347, 406, 414, 485, 490, 524, 538, 554, 566]}}, "density_of_states": {"bin_width_cm-1": 40, "percent_of_modes": [2, 15, 16, 16, 7, 8, 6, 6, 4, 1, 4, 0, 6, 6, 2]}, "mean_frequency_cm-1": 224, "mean_frequency_by_element_cm-1": {"Ba": 81, "Ge": 146, "Si": 394, "S": 236}, "debye_temperature_of_the_mean_frequency_K": 429, "widest_gap_cm-1": 70, "branch_groups": [{"branches": 22, "range_cm-1": [0, 175], "kinetic_energy_percent": {"S": 48, "Ba": 27, "Ge": 20}}, {"branches": 2, "range_cm-1": [184, 210], "kinetic_energy_percent": {"S": 65, "Ge": 17, "Si": 17}}, {"branches": 4, "range_cm-1": [218, 247], "kinetic_energy_percent": {"S": 77, "Si": 18}}, {"branches": 6, "range_cm-1": [257, 357], "kinetic_energy_percent": {"S": 81, "Ge": 17}}, {"branches": 2, "range_cm-1": [399, 415], "kinetic_energy_percent": {"S": 98}}, {"branches": 4, "range_cm-1": [485, 542], "kinetic_energy_percent": {"Si": 62, "S": 37}}, {"branches": 2, "range_cm-1": [551, 580], "kinetic_energy_percent": {"Si": 63, "S": 37}}], "zero_point_energy_meV_per_atom": 41.6, "vibrational_free_energy_meV_per_atom": {"50 K": 41, "100 K": 37, "200 K": 19, "298 K": -8, "600 K": -134, "1000 K": -358}, "vibrational_entropy_J_per_K_mol_atoms": {"50 K": 4.1, "100 K": 11.2, "200 K": 22.7, "298 K": 31.0, "600 K": 47.3, "1000 K": 59.8}, "isochoric_heat_capacity_J_per_K_mol_atoms": {"50 K": 7.1, "100 K": 13.5, "200 K": 19.6, "298 K": 22.0, "600 K": 24.1, "1000 K": 24.6}, "isochoric_specific_heat_at_298_K_J_per_g_K": 0.42, "mean_on_site_force_constant_N_per_m": {"Ba": 64, "Ge": 125, "Si": 309, "S": 140}, "rms_displacement_along_one_axis_at_298_K_Å": {"Ba": 0.119, "Ge": 0.12, "Si": 0.106, "S": 0.124}, "rms_displacement_along_one_axis_at_0_K_Å": {"Ba": 0.043, "Ge": 0.048, "Si": 0.05, "S": 0.057}, "rms_displacement_by_axis_at_298_K_Å": {"Ba": {"a": 0.113, "b": 0.129, "c": 0.116}, "Ge": {"a": 0.105, "b": 0.129, "c": 0.128}, "Si": {"a": 0.113, "b": 0.1, "c": 0.108}, "S": {"a": 0.132, "b": 0.123, "c": 0.121}}}, "ground_state": {"method": "r²SCAN+rVV10", "program": "dft", "energy_above_hull_meV_per_atom": 30, "magnetic_order": "none"}, "notes_on_the_results": {"notes": ["The zone's boundary is listed only where a wave doubles the cell. The softest mode there has 39% of its kinetic energy on S, 34% on Ba and 19% on Ge, and moves the atoms mostly along b. S moves furthest."]}, "run_times": {"this_property": ["r²SCAN+rVV10 single point (14 atoms, 48 k-points): 29 s on 4 vCPUs (Intel Xeon).", "r²SCAN+rVV10 single point, 109 runs: from 6 s (14 atoms, 48 k-points) to 21 s (28 atoms, 24 k-points) on 16 vCPUs (AMD EPYC), summing to 22 min.", "r²SCAN DFPT permittivity and Born charges with their ground state (14 atoms, 40 k-points, further k-points of its own for the field's response): 30 s on 16 vCPUs (AMD EPYC).", "phonopy, phonon spectrum and thermal properties from given force constants (14 atoms): 3 s on 4 vCPUs (AMD EPYC).", "phonopy, phonon density of states from given force constants (14 atoms): 3 s on 4 vCPUs (AMD EPYC).", "phonopy, phonon dispersion from given force constants (14 atoms): 2 s on 4 vCPUs (AMD EPYC).", "Together these used 6.0 vCPU-hours."]}}